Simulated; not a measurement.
{"formula": "CuV2S4", "space_group": "Fd-3m", "property": "relaxed structure and ground state", "method": {"name": "r²SCAN+D4", "program": "dft", "in_general": "The crystal is relaxed with density functional theory in a plane-wave PAW code, using r²SCAN+D4, with spin. That is r²SCAN, a meta-GGA functional, with the D4 correction for dispersion forces. DFT starts from a learned potential's guess (PET-MAD or PET-OMat) where that lies near the starting structure, and from the starting structure too where the guess goes far. A few collinear magnetic orders are tried wherever a moment survives, and the relaxation keeps the starting symmetry unless such an order lowers it. All this is at 0 K, for perfectly ordered crystals, without zero-point energy, spin–orbit coupling or a Hubbard U. D4 adds an attraction between pairs of atoms, whose strength goes by their elements, their numbers of neighbours and their estimated charges, and a term for triples. For many elements the pairs' strength can change abruptly with the number of neighbours, which put steps of up to 40 meV per atom in the energies of their measured crystals as we scaled the cells. Such steps turned up with Be, Na, Mg, K, Ca, Cr, Mn, Fe, Co, Ni, Rb, Sr, Tc, Ru, Pd, In, Sn, Cs, Ba, Eu, Re, Os, Tl and Pb, though seldom with some of them. Smaller ones, of up to about 7 meV per atom, also turned up with some of the other elements, most often Mo and W.", "caveats": ["In our tests, without D4, r²SCAN made most magnetic metals' net moments too large, a few by over half. A weak moment can be several times too large, and even a large one may not be real.", "The ground state's runs didn't search the filling of the open d or f shell, so a state of lower energy, perhaps with a gap, may have been missed."]}, "notes": ["The V ions lie on a symmetry axis with their d level partly filled, and no run started from a Jahn–Teller distortion that alternates from ion to ion. So r²SCAN+D4 could have missed a gap that needs such a distortion, or an order of the orbitals or charges.", "In our tests, without D4, r²SCAN made most magnetic metals' net moments too large, a few by over half. A weak moment can be several times too large, and even a large one may not be real."], "values": {"volume_Å3_per_atom": 16.91, "density_g_per_cm3": 4.12, "formation_energy_eV_per_atom": -1.015, "band_gap_eV": 0.0, "magnetic_order": "ferromagnetic", "net_spin_moment_μB_per_formula_unit": 3.0, "largest_atomic_spin_moment_μB": 1.46}, "structure": {"origin_choice": 2, "cell": {"a": 9.821}, "sites": [["Cu", "8a", 0.125, 0.125, 0.125], ["V", "16d", 0.5, 0.5, 0.5], ["S", "32e", 0.2556, 0.2556, 0.2556]], "relaxed_in": "r²SCAN+D4", "starting_structure": "a calculated one from the Materials Project", "before_relaxation": {"space_group": "Fd-3m", "origin_choice": 2, "cell": {"a": 9.872}, "sites": [["Cu", "8a", 0.125, 0.125, 0.125], ["V", "16d", 0.5, 0.5, 0.5], ["S", "32e", 0.2561, 0.2561, 0.2561]]}}, "notes_on_the_results": {"notes": ["Relaxed CuV₂S₄: space group Fd-3m, 14 atoms in the primitive cell, 16.91 Å³ per atom, 4.12 g/cm³", "Neighbours: Cu has 4 S at 2.22 Å [CuS₄ tetrahedron]. V has 6 S at 2.40 Å [VS₆ octahedron]. S has 1 Cu at 2.22 Å and 3 V at 2.40 Å. The shortest V–V distance is 3.47 Å.", "Formation energy: −1.015 eV per atom, from fcc Cu (space group Fm-3m), bcc V (space group Im-3m) and orthorhombic S₈ (space group Fddd).", "Magnetism: ferromagnetic, with a net moment of 3.00 μB per formula unit (μ₀M = 0.295 T). The moments within atomic spheres, whose radii are about 0.4 of each atom's shortest bond and so grow with it, are Cu −0.12, V 1.46, S −0.08 μB.", "This is the lowest state found from six collinear starts. On the structure relaxed from parallel spins, rougher runs with fewer k-points give the states these energies in meV per V, by the share of V–V pairs that are opposed: parallel, 0; 2/3 at 3.47 Å and 2/3 at 6.01 Å, +14.5; 1/4 at 3.47 Å and half at 6.01 Å, +25; 1/3 at 3.47 Å and 2/3 at 6.01 Å, +27. With each relaxed and with the full k-points, the best other state lies 10.3 meV per V higher. The list leaves out further states, from +37 up.", "Band gap (r²SCAN+D4): none, so it is a metal. The density of states at the Fermi level, averaged over about 0.1 eV, is 0.52 per eV per atom. Its spin polarisation is 99%, in favour of the majority spin. It is on the verge of being a half-metal, and isn't counted as one: the minority spin has a gap of 0.32 eV, with the Fermi level within 0.05 eV of its lower edge."]}, "run_times": {"this_calculation": ["r²SCAN+D4 single point, 6 runs (14 atoms): from 8 s (5×5×5 k-mesh, light settings) to 27 s (5×5×5 k-mesh, spin-polarised, light settings) on 4 vCPUs (Intel Xeon), summing to 1.7 min.", "r²SCAN+D4 single point, 4 runs (spin-polarised): from 15 s to 54 s (both of those: 28 atoms, 64 k-points, light settings) on 16 vCPUs, summing to 2.4 min.", "r²SCAN+D4 relaxation, 2 runs (14 atoms, 6×6×6 k-mesh, spin-polarised, 5 steps): 9 to 24 s each on 16 vCPUs.", "r²SCAN+D4 single point with band energies (14 atoms, 7×7×7 k-mesh, bands at 45 k-points, spin-polarised): 18 s on 16 vCPUs (AMD EPYC).", "r²SCAN+D4 single point with band energies (14 atoms, 7×7×7 k-mesh, bands at 2 k-points, spin-polarised): 27 s on 4 vCPUs (Intel Xeon).", "Together these used 60 vCPU-minutes."]}}